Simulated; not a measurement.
{"formula": "Ca", "space_group": "Fm-3m", "property": "surface energy and work function", "of": {"face": "(1 0 0)", "termination": "Ca, with Ca at 2.78 Å beneath it as cut"}, "method": {"name": "r²SCAN on a slab", "program": "dft", "known_error": "In our r²SCAN tests, work functions were 0.2 eV too low on average and up to 0.7 (37 faces of 16 crystals), and five elements' mean surface energies within 21% of measurement; compounds' are untested."}, "notes": ["The surface stress is rough: in our test on one face of a metal, it went from 0.8 to 1.9 N/m with the mesh and the thickness.", "The cut breaks 25.8 Ca–Ca (3.94 Å) bonds per nm², for the two new faces together.", "The slab is bare and stoichiometric. A learned potential (PET-OMat) chose its cut and starting positions, from which r²SCAN relaxed it. A reconstruction may have been missed, and no other thickness was tried."], "values": {"surface_energy_J_per_m2": 0.49, "work_function_eV": 2.78, "tensile_surface_stress_averaged_over_directions_N_per_m": 0.3, "outer_atoms_move_out_from_slab_middle_A": {"Ca": -0.07}}, "measured": ["The measured work function is 2.87 eV, on a polycrystal (quoted by Tran et al., arXiv:1902.07811, 2019).", "A measured value depends on the face, and on how clean and flat the surface was.", "Measured on Ca (Fm-3m): work function 2.9 eV (photoelectric, photocathode table).", "Measured on Ca (Fm-3m): work function 2.87 eV.", "Measured on Ca (Fm-3m): work function 2.9 eV (approximate)."], "structure": {"cell": {"a": 5.568}, "sites": [["Ca", "4a", 0, 0, 0]], "relaxed_in": "r²SCAN", "starting_structure": "a measured one from the Crystallography Open Database", "slab": {"atoms": 6, "thickness_A": 16.7, "surface_cell": {"a": 3.94, "b": 3.94, "gamma": 90.0}}}, "ground_state": {"method": "r²SCAN", "program": "dft", "energy_above_hull_meV_per_atom": 0, "magnetic_order": "none"}, "run_times": {"this_property": ["The learned potential PET-OMat, first guess at the structure, which DFT may not use (1 atom): 6 s on 4 vCPUs (AMD EPYC).", "The learned potential PET-OMat, screening and relaxations of candidate slabs, 3 runs (at most 112 atoms): from 11 s (1 face) to 22 s (7 faces) on 16 vCPUs (AMD EPYC), summing to 47 s.", "r²SCAN relaxation in a fixed cell, 2 runs (100 k-points, cell with vacuum, 3 steps): 30 s (6 atoms) and 33 s (5 atoms) on 4 vCPUs (Intel Xeon).", "r²SCAN relaxation in a fixed cell, 2 runs (cell with vacuum): 13 s (8 atoms, 70 k-points, 2 steps) and 15 s (16 atoms, 40 k-points, 4 steps) on 16 vCPUs.", "r²SCAN single point, 6 runs: from 17 s (5 atoms, 196 k-points, cell with vacuum) to 54 s (8 atoms, 140 k-points, cell with vacuum) on 4 vCPUs (Intel Xeon), summing to 3.0 min.", "r²SCAN single point, 2 runs: 11 s (2 atoms, 2,310 k-points) and 36 s (16 atoms, 70 k-points, cell with vacuum) on 16 vCPUs.", "Together these used 49 vCPU-minutes.", "These runs were for 4 cuts of its faces together."]}}